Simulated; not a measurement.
{"formula": "InSn2Bi", "space_group": "Pmmn", "property": "orbital make-up of the electronic states", "method": {"name": "r²SCAN+rVV10, with Löwdin's projections of the states", "program": "our DFT code", "known_error": "In our tests on 61 crystals, our DFT code and VASP agreed within 0.05 eV on a centre and 1 point on a share nine times in ten, but another choice of orbitals often changes a share by 10 to 60% of itself, and typically moves a centre by 0.1 eV, or by 0.3 for an early metal's d and 0.7 for a metal's p."}, "notes": ["Our DFT code projects the states on free atoms' orbitals, made orthogonal by Löwdin's method, and our own script averages over energy, so counts and shares are approximate.", "A shell's centre is the mean energy of the middle 80% of its filled states, over all its element's atoms, and its marks are the means around their 10% and 90% points. Its count includes its share of the bonds, so a formally empty shell has one too.", "Energies are from the Fermi level, and states are counted down to −17 eV. A shell may have gaps between its marks, so its centre is a mean and needn't be a level. Weight in a distant band can pull a mark far out, and the centre too.", "Densities of states are of both spins, and are converged to about 5%, except beside narrow peaks and in dips. Those at the Fermi level are averaged over about 0.1 eV, so beside a steep edge they take in its tail.", "The rest of the states lies in shells that aren't named, such as most elements' outer s, or in no orbital, as between the atoms.", "These states are calculated without spin–orbit coupling, which would split Bi 6p, In 5p and Sn 5p."], "structure": {"origin_choice": 2, "cell": {"a": 3.284, "b": 6.121, "c": 11.2}, "sites": [["In", "2a", 0.25, 0.25, 0.134], ["Sn", "2a", 0.25, 0.25, 0.6181], ["Sn", "2b", 0.25, 0.75, 0.6238], ["Bi", "2b", 0.25, 0.75, 0.1221]], "relaxed_in": "r²SCAN+rVV10", "starting_structure": "a calculated one from the Alexandria database"}, "values": {"filled_shells": {"In 5s": {"electrons_per_atom": 1.3, "centre_eV": -4.98, "lower_mark_eV": -8.7, "upper_mark_eV": -1.4}, "In 5p": {"electrons_per_atom": 1.8, "centre_eV": null, "lower_mark_eV": null, "upper_mark_eV": -0.7}, "Sn 5s": {"electrons_per_atom": 1.6, "centre_eV": -6.85, "lower_mark_eV": -9.9, "upper_mark_eV": -2.4}, "Sn 5p": {"electrons_per_atom": 2.4, "centre_eV": -3.15, "lower_mark_eV": null, "upper_mark_eV": -0.6}, "Bi 6s": {"electrons_per_atom": 1.8, "centre_eV": -10.85, "lower_mark_eV": -12.5, "upper_mark_eV": -5.2}, "Bi 6p": {"electrons_per_atom": 3.1, "centre_eV": -2.84, "lower_mark_eV": -6.7, "upper_mark_eV": -0.6}}, "states_at_the_fermi_level_per_eV_per_atom": 0.45, "mean_states_per_eV_per_atom_in_ranges_from_the_fermi_level": {"−1.5 to 0 eV": 0.51, "−0.3 to 0 eV": 0.44, "0 to 0.3 eV": 0.43, "0 to 1.5 eV": 0.47}, "shares_at_the_fermi_level_percent": {"Sn 5p": 41, "Bi 6p": 26, "In 5p": 14, "Sn 5s": 8, "In 5s": 8, "Bi 6s": 2, "the rest": 3}, "states_at_the_fermi_level_per_eV_per_atom_of_its_element": {"In 5s": 0.13, "In 5p": 0.24, "Sn 5s": 0.068, "Sn 5p": 0.36, "Bi 6s": 0.039, "Bi 6p": 0.46}}, "ground_state": {"method": "r²SCAN+rVV10", "program": "our DFT code", "energy_above_hull_meV_per_atom": 68, "magnetic_order": "none"}, "notes_on_the_results": {"notes": ["Part of In 5p lies far down, among the s bands, which pull its lower mark down to −11.1 eV, and can pull its centre too, which comes out at −3.94 eV, so neither is given as a value.", "Part of Sn 5p lies far down, among the s bands, which pull its lower mark down to −8.2 eV, so that isn't given as a value.", "Within 1.5 eV of the Fermi level the density of states, per eV and atom and averaged over about 0.1 eV, is highest (0.59) at −1.40 eV. Within 1.5 eV of the Fermi level it is lowest (0.43) at +0.10 eV.", "The remaining notes are on the crystal's structure and ground state.", "The crystal's relaxation began in space group P2_1/m with 8 atoms in the primitive cell, and ended within 0.03 Å of the higher symmetry of space group Pmmn."]}, "run_times": {"this_property": ["Our DFT code, r²SCAN+rVV10 single point with density of states (8 atoms, 264 k-points, 1,320-point k-mesh for the density of states): 35 s on 16 vCPUs (AMD EPYC)."]}}